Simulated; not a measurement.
{"formula": "Hf4Ru5Sn", "space_group": "P4/mmm", "property": "relaxed structure and formation energy", "method": {"name": "r²SCAN", "program": "dft", "known_error": "On alloys and other crystals with few anions or none in our tests, it missed measured formation enthalpies by 0.05 eV per atom and volumes by 1.5% on average. Its competing phases and elements may have used any of our builds. Put on one zero, their energies agreed within 0.13 meV per atom in nine of ten, but about one magnetic run in fifty ended in another state."}, "notes": ["A learned potential took the relaxation's first steps, and DFT finished it. No distortion of lower symmetry was looked for, except any that an order of spins or orbitals brings, so the crystal may be unstable against one.", "The values with spin–orbit coupling rest on a further run, with no atom moved. All the others leave it out.", "The hull is built from a list of measured and predicted phases of these elements, in the same method. Most of those were relaxed by a learned potential and then loosely by DFT, which in a few left the potential's cell as it was.", "In our tests the cohesive energies of 22 transition metals missed by 0.4 eV per atom on average, and a compound carries its elements' errors in proportion.", "The states at the Fermi level are averaged over about 0.1 eV.", "A label such as Hf1 counts that element's sites, in the structure's order.", "The formation energy is relative to hcp Hf, hcp Ru and grey Sn.", "Our list of phases has no other structure of this formula, so none was compared.", "r²SCAN puts grey tin, the reference for Sn, about 0.1 eV per atom too far below white tin, the metal (against the real difference in Mehl et al., arXiv:2010.07168). So a metal's formation energy can be about 0.1 eV too high for each Sn atom, as our fit to measured intermetallics also finds, with a wide scatter. That changes its energy above the hull only where elemental Sn is a competing phase."], "structure": {"cell": {"a": 3.234, "c": 16.016}, "sites": [["Hf", "2g", 0, 0, 0.1005], ["Hf", "2g", 0, 0, 0.3023], ["Ru", "1c", 0.5, 0.5, 0], ["Ru", "2h", 0.5, 0.5, 0.2013], ["Ru", "2h", 0.5, 0.5, 0.4012], ["Sn", "1b", 0, 0, 0.5]], "relaxed_in": "r²SCAN", "before_relaxation": {"source": "a calculated one from the Alexandria database", "space_group": "P4/mmm", "cell": {"a": 3.251, "c": 16.09}, "sites": [["Hf", "2g", 0, 0, 0.1006], ["Hf", "2g", 0, 0, 0.3023], ["Ru", "1c", 0.5, 0.5, 0], ["Ru", "2h", 0.5, 0.5, 0.2007], ["Ru", "2h", 0.5, 0.5, 0.4002], ["Sn", "1b", 0, 0, 0.5]]}}, "values": {"formation_energy_eV_per_atom": -0.737, "energy_above_hull_meV_per_atom": 55, "cohesive_energy_eV_per_atom": 6.76, "band_gap_eV": 0.0, "states_at_fermi_level_per_eV_per_atom": 0.13, "unenhanced_sommerfeld_coefficient_mJ_per_K2_per_mol_of_atoms": 0.31, "density_g_per_cm3": 13.26, "volume_Å3_per_atom": 16.75, "magnetic_order": "none", "formation_energy_with_spin_orbit_eV_per_atom": -0.744, "band_gap_with_spin_orbit_eV": 0.0, "states_at_fermi_level_with_spin_orbit_per_eV_per_atom": 0.13, "dimensions_of_bonding": 3, "is_polar": false, "nearest_neighbours_Å": {"Hf–Ru": 2.78, "Ru–Sn": 2.78}, "neighbours": {"Hf1": "8 Ru at 2.80 Å and 6 Hf (1 at 3.22 and 5 at 3.23 Å)", "Hf2": "8 Ru (4 at 2.78 and 4 at 2.80 Å), 1 Sn at 3.17 Å and 5 Hf at 3.23 Å", "Ru1": "8 Hf at 2.80 Å and 6 Ru (2 at 3.22 and 4 at 3.23 Å)", "Ru2": "8 Hf at 2.80 Å and 6 Ru (1 at 3.20, 1 at 3.22 and 4 at 3.23 Å)", "Ru3": "4 Sn at 2.78 Å, 4 Hf at 2.78 Å and 6 Ru (1 at 3.16, 1 at 3.20 and 4 at 3.23 Å)", "Sn": "8 Ru at 2.78 Å, 2 Hf at 3.17 Å and 4 Sn at 3.23 Å"}, "lowest_mixture_of_other_formulas": [{"formula": "HfRu", "space_group": "Pm-3m", "share_of_atoms": 0.6, "formation_energy_eV_per_atom": -0.864, "structure_is_from": "the Materials Project"}, {"formula": "Ru2HfSn", "space_group": "Fm-3m", "share_of_atoms": 0.4, "formation_energy_eV_per_atom": -0.683, "structure_is_from": "the Materials Project"}], "energy_above_that_mixture_meV_per_atom": 55}, "notes_on_the_results": {"notes": ["No lower state came from starting with parallel spins.", "Its electrons could fill whole bands, but these overlap the next by at least 0.73 eV."]}, "run_times": {"relaxation_and_ground_state": ["The learned potential PET-MAD, first guess at the structure, which DFT may not use (10 atoms): 8 s on 4 vCPUs (AMD EPYC).", "r²SCAN single point, 5 runs (10 atoms): from 17 s (256 k-points, light settings) to 32 s (256 k-points, spin-polarised, light settings) on 4 vCPUs (Intel Xeon), summing to 2.2 min.", "r²SCAN relaxation (10 atoms, 256 k-points, 5 steps): 8 s on 16 vCPUs (AMD EPYC).", "r²SCAN single point with band energies (10 atoms, 288 k-points, bands at 141 k-points): 8 s on 16 vCPUs (AMD EPYC).", "r²SCAN single point with density of states (10 atoms, 162 k-points, 1,296-point k-mesh for the density of states): 31 s on 4 vCPUs (Intel Xeon).", "r²SCAN+SOC single point with density of states (10 atoms, 162 k-points, 1,296-point k-mesh for the density of states): 26 s on 16 vCPUs (AMD EPYC).", "Together these used 23 vCPU-minutes."]}}